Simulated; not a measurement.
{"formula": "RbCaBiI6", "space_group": "P312", "property": "relaxed structure and formation energy", "method": {"name": "r²SCAN+rVV10", "program": "dft"}, "notes": ["A learned potential took the relaxation's first steps, and DFT finished it. No distortion of lower symmetry was looked for, except any that an order of spins or orbitals brings, so the crystal may be unstable against one.", "The values with spin–orbit coupling rest on a further run, with no atom moved. All the others leave it out. In our tests on four compounds of Pb, formation energies lay 0.12 eV per atom below measured enthalpies on average without the coupling, and 0.03 below with it.", "The hull is built from a list of measured and predicted phases of these elements, in the same method. Most of those were relaxed by a learned potential and then loosely by DFT, which in a few left the potential's cell as it was.", "Without spin–orbit coupling, which lowers free atoms of Tl, Pb, Bi and Po, the cohesive energy is too high.", "The formation energy is relative to bcc Rb, fcc Ca, rhombohedral Bi and solid I₂.", "Our list of phases has no other structure of this formula, so none was compared.", "Without spin–orbit coupling, the gap in r²SCAN+rVV10 of a compound of Pb, Bi or Po can be far wider than the real one, as it is in PbTe and Bi₂Te₃.", "With spin–orbit coupling a gap in r²SCAN+rVV10 is usually too narrow, so it needn't be nearer the real one than the gap without."], "structure": {"cell": {"a": 7.983, "c": 7.628}, "sites": [["Rb", "1a", 0, 0, 0], ["Ca", "1d", "1/3", "2/3", 0.5], ["Bi", "1f", "2/3", "1/3", 0.5], ["I", "6l", 0.3739, 0.003, 0.7376]], "relaxed_in": "r²SCAN+rVV10", "before_relaxation": {"source": "a calculated one from the Alexandria database", "space_group": "P312", "cell": {"a": 8.088, "c": 8.143}, "sites": [["Rb", "1a", 0, 0, 0], ["Ca", "1d", "1/3", "2/3", 0.5], ["Bi", "1f", "2/3", "1/3", 0.5], ["I", "6l", 0.3748, 0.0037, 0.7235]]}}, "values": {"formation_energy_eV_per_atom": -1.204, "energy_above_hull_meV_per_atom": 35, "cohesive_energy_eV_per_atom": 2.79, "band_gap_eV": 3.15, "gap_is_direct": false, "least_direct_gap_eV": 3.17, "density_g_per_cm3": 4.32, "volume_Å3_per_atom": 46.77, "magnetic_order": "none", "formation_energy_with_spin_orbit_eV_per_atom": -1.157, "band_gap_with_spin_orbit_eV": 2.06, "least_direct_gap_with_spin_orbit_eV": 2.07, "dimensions_of_bonding": 3, "is_polar": false, "nearest_neighbours_Å": {"Bi–I": 3.09, "Ca–I": 3.12, "Rb–I": 3.58}, "neighbours": {"Rb": "6 I at 3.58 Å [RbI₆ octahedron]", "Ca": "6 I at 3.12 Å [CaI₆ octahedron, angles 84 to 98°]", "Bi": "6 I at 3.09 Å [BiI₆ octahedron, angles 85 to 98°]", "I": "1 Bi at 3.09 Å, 1 Ca at 3.12 Å and 1 Rb at 3.58 Å"}, "lowest_mixture_of_other_formulas": [{"formula": "RbCaI3", "space_group": "Pnma", "share_of_atoms": 0.556, "formation_energy_eV_per_atom": -1.82, "structure_is_from": "the Materials Project"}, {"formula": "BiI3", "space_group": "R-3", "share_of_atoms": 0.444, "formation_energy_eV_per_atom": -0.513, "structure_is_from": "the Materials Project"}], "energy_above_that_mixture_meV_per_atom": 35}, "notes_on_the_results": {"notes": ["Through its 6 I, Ca shares edges with 3 Bi. Through its 6 I, Bi shares edges with 3 Ca. That count leaves out Rb.", "No moments survive from a start with parallel spins.", "The band gap is indirect, from a point near k = (0.29, 0.29, 0.39) to a point near k = (0.32, 0.32, 0.22). At their nearest, the two edges' k-points lie 0.15 Å⁻¹ apart. The least direct gap lies at a point near k = (0.34, 0.33, 0.27). Here k is in the reciprocal axes of the conventional cell."], "on_the_method": {"known_error": "On compounds with a large volume per atom in our tests, it missed measured formation enthalpies by 0.06 eV per atom and volumes by 1.7% on average. Its competing phases and elements may have used any of our builds. Put on one zero, their energies agreed within 0.13 meV per atom in nine of ten, but about one magnetic run in fifty ended in another state."}}, "run_times": {"relaxation_and_ground_state": ["The learned potential PET-MAD, first guess at the structure, which DFT may not use (9 atoms): 7 s on 4 vCPUs (AMD EPYC).", "r²SCAN+rVV10 single point, 2 runs (9 atoms, 3×3×3 k-mesh): 8 s and 22 s (spin-polarised) on 4 vCPUs (Intel Xeon).", "r²SCAN+rVV10 relaxation (9 atoms, 3×3×3 k-mesh, 7 steps): 30 s on 4 vCPUs (Intel Xeon).", "r²SCAN+rVV10 relaxation (9 atoms, 5×5×5 k-mesh, 2 steps): 13 s on 16 vCPUs (Intel Xeon).", "r²SCAN+rVV10 single point with band energies (9 atoms, 3×3×3 k-mesh, bands at 40 k-points): 13 s on 16 vCPUs (Intel Xeon).", "r²SCAN+rVV10 single point with band energies, 2 runs (9 atoms, 3×3×3 k-mesh): 15 s (bands at 12 k-points) and 24 s (bands at 30 k-points) on 4 vCPUs (Intel Xeon).", "r²SCAN+rVV10+SOC single point with band energies, 2 runs (9 atoms, 3×3×3 k-mesh): 34 s (bands at 12 k-points) and 46 s (with a search for the band edges over many further k-points) on 16 vCPUs (Intel Xeon).", "Together these used 35 vCPU-minutes."]}}